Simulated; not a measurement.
{"formula": "PaHSeCl", "space_group": "R3m", "property": "orbital make-up of the electronic states", "method": {"name": "r²SCAN+rVV10, with Löwdin's projections of the states", "program": "our DFT code", "known_error": "In our tests on 61 crystals, our DFT code and VASP agreed within 0.05 eV on a centre and 1 point on a share nine times in ten, but another choice of orbitals often changes a share by 10 to 60% of itself, and typically moves a centre by 0.1 eV, or by 0.3 for an early metal's d and 0.7 for a metal's p."}, "notes": ["Our DFT code projects the states on free atoms' orbitals, made orthogonal by Löwdin's method, and our own script averages over energy, so counts and shares are approximate.", "A shell's centre is the mean energy of the middle 80% of its filled states, over all its element's atoms, and its marks are the means around their 10% and 90% points. Its count includes its share of the bonds, so a formally empty shell has one too.", "Energies are from the Fermi level, and states are counted down to −12 eV, or −17 for Pa 6d, Se 4p and Cl 3p. A shell may have gaps between its marks, so its centre is a mean and needn't be a level. Weight in a distant band can pull a mark far out, and the centre too.", "In reality the 5f states of Pa are much changed by spin–orbit coupling and by correlation, which are left out, so their figures are only a rough guide.", "Densities of states are of both spins, and are converged to about 5%, except beside narrow peaks and in dips. Those at the Fermi level are averaged over about 0.1 eV, so beside a steep edge they take in its tail.", "The rest of the states lies in shells that aren't named, such as most elements' outer s, or in no orbital, as between the atoms. Most metals' empty p shells aren't projected on, so their neighbours' counts and shares take in part of that weight.", "The d shell of Pa is wide enough to take in part of the neighbours' states, so its weight in the filled states and at the Fermi level can be too high.", "These states are calculated without spin–orbit coupling, which would split Se 4p.", "The remaining notes are on the crystal's structure and ground state.", "Few compounds of Pa have been made, so a missing competing phase is likelier than usual.", "A partly filled 5f shell has several states in r²SCAN, and a calculation can end in one that is up to 0.1 eV per atom above the lowest, with another gap and another ranking of the magnetic orders.", "r²SCAN puts the filled 5f levels of protactinium too high and the empty ones too low, which can close a gap, and then makes its magnetic order unreliable.", "r²SCAN+rVV10 can give a metal moments that are too large, or that the real one lacks, and can choose the wrong order."], "caution": "The crystal's structure or ground state is in some doubt; see the notes after the results.", "values": {"filled_shells": {"Pa 6d": {"electrons_per_atom": 2.3, "centre_eV": null, "lower_mark_eV": null, "upper_mark_eV": -2.8}, "Pa 5f": {"electrons_per_atom": 1.8, "centre_eV": -1.74, "lower_mark_eV": -4.8, "upper_mark_eV": -0.3}, "H 1s": {"electrons_per_atom": 1.0, "centre_eV": -5.16, "lower_mark_eV": -6.9, "upper_mark_eV": -3.2}, "Se 4p": {"electrons_per_atom": 4.3, "centre_eV": -3.12, "lower_mark_eV": -4.5, "upper_mark_eV": -2.5}, "Cl 3p": {"electrons_per_atom": 5.2, "centre_eV": -5.81, "lower_mark_eV": -6.8, "upper_mark_eV": -4.5}}, "states_at_the_fermi_level_per_eV_per_atom": null, "mean_states_per_eV_per_atom_in_ranges_from_the_fermi_level": {"−1.5 to 0 eV": 0.17, "−0.3 to 0 eV": 0.16, "0 to 0.3 eV": 0.87, "0 to 1.5 eV": 1.88}, "shares_at_the_fermi_level_percent": {"Pa 5f": 90, "Pa 6d": 5, "Se 4p": 3, "Cl 3p": 2, "the rest": 1}, "states_at_the_fermi_level_per_eV_per_atom_of_its_element": null}, "structure": {"cell": {"a": 3.89, "c": 19.653}, "sites": [["Pa", "3a", 0, 0, 0], ["H", "3a", 0, 0, 0.3282], ["Se", "3a", 0, 0, 0.7559], ["Cl", "3a", 0, 0, 0.5746]], "relaxed_in": "r²SCAN+rVV10", "starting_structure": "a calculated one from the Alexandria database"}, "ground_state": {"method": "r²SCAN+rVV10", "program": "our DFT code", "energy_above_hull_meV_per_atom": 26, "magnetic_order": "ferromagnetic", "kind_of_order_is_decided_in_this_method": false}, "notes_on_the_results": {"notes": ["Part of Pa 6d lies far down, among the s bands, which pull its lower mark down to −9.9 eV, and can pull its centre too, which comes out at −4.94 eV, so neither is given as a value.", "No value is given for the states at the Fermi level, since the states vary too steeply with energy there for an average to describe them.", "Within 1.5 eV of the Fermi level the density of states, per eV and atom and averaged over about 0.1 eV, is highest (3.59) at +0.85 eV. It stays above half of that from +0.53 to +1.08 eV. Unaveraged, it is under 0.002, as in a gap or a very light band, from about −2.14 to −0.84 eV.", "The remaining notes are on the crystal's structure and ground state.", "The ground state's moments on protactinium are the spins alone, without the orbital moments that spin–orbit coupling brings. The real moments on protactinium, and their order, may be quite different, or they may vanish.", "The magnetic order is undecided, since the lowest states are too close to rank with confidence."]}, "run_times": {"this_property": ["Our DFT code, r²SCAN+rVV10 single point with density of states (4 atoms, 11×11×11 k-mesh, 20×20×20 k-mesh for the density of states, spin-polarised): 63 s on 16 vCPUs (Intel Xeon)."]}}